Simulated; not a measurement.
{"formula": "TaSi2", "space_group": "P6_422", "property": "surface energy and work function", "of": {"face": "(1 0 -1 1)", "terminations": ["Si, with TaSi at 0.51 Å beneath it as cut", "2 Si, with Si at 0.64 Å beneath it as cut"]}, "method": {"name": "r²SCAN on a slab", "program": "dft", "known_error": "In our r²SCAN tests, work functions were 0.2 eV too low on average and up to 0.7 (37 faces of 16 crystals), and five elements' mean surface energies within 21% of measurement; compounds' are untested."}, "notes": ["The surface stress is rough: in our test on one face of a metal, it went from 0.8 to 1.9 N/m with the mesh and the thickness.", "The cut breaks 29.7 Ta–Si (2.60 to 2.83 Å), 18.9 Si–Si (2.55 to 2.83 Å) and 5.4 Ta–Ta (3.24 Å) bonds per nm², for the two new faces together.", "The slab's two sides differ, so its energy and stress are their means, and any pair of numbers is in the order of the terminations.", "The slab is bare and stoichiometric. A learned potential (PET-OMat) chose its cut and starting positions, from which r²SCAN relaxed it, with its middle held. A reconstruction may have been missed, and no other thickness was tried.", "The values leave out spin–orbit coupling."], "structure": {"cell": {"a": 4.78, "c": 6.555}, "sites": [["Ta", "3c", 0.5, 0, 0], ["Si", "6i", 0.1583, 0.3166, 0]], "relaxed_in": "r²SCAN", "starting_structure": "a measured one from the Crystallography Open Database", "slab": {"atoms": 27, "thickness_A": 10.5, "surface_cell": {"a": 4.78, "b": 8.11, "gamma": 72.9}}}, "values": {"mean_surface_energy_J_per_m2": 2.21, "work_function_eV": [4.57, 5.17], "mean_tensile_surface_stress_averaged_over_directions_N_per_m": 2.1, "outer_atoms_move_out_from_slab_middle_A": [{"Si": -0.05}, {"Si": -0.04}]}, "measured": ["Measured on TaSi2 (P6222): work function 4.71 eV (298 K).", "Measured on TaSi2 (P6422): work function 4.75 eV."], "ground_state": {"method": "r²SCAN", "program": "dft", "energy_above_hull_meV_per_atom": 0, "magnetic_order": "none"}, "notes_on_the_results": {"notes": ["Another cut of this face gives 1.99 J/m²."]}, "run_times": {"this_property": ["The learned potential PET-OMat, first guess at the structure, which DFT may not use (9 atoms): 9 s on 4 vCPUs (Intel Xeon).", "The learned potential PET-OMat, screening and relaxations of candidate slabs, 4 runs (at most 112 atoms): from 24 s (1 face) to 4.0 min (14 faces) on 16 vCPUs, summing to 5.9 min.", "r²SCAN relaxation in a fixed cell, 6 runs (cell with vacuum): from 61 s (18 atoms, 64 k-points, 8 steps) to 10 min (54 atoms, 24 k-points, 7 steps) on 16 vCPUs (AMD EPYC), summing to 24 min.", "r²SCAN single point, 7 runs: from 17 s (18 atoms, 144 k-points, cell with vacuum) to 93 s (27 atoms, 84 k-points, cell with vacuum) on 16 vCPUs, summing to 5.6 min.", "r²SCAN single point, 3 runs (9 atoms): from 17 s (1,440 k-points) to 77 s (1,596 k-points) on 4 vCPUs (AMD EPYC), summing to 2.4 min.", "Together these used 9.6 vCPU-hours.", "These runs were for 6 cuts of its faces together."]}}